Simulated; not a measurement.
{"property": "capture of carriers at a defect's level", "host": "4H-SiC", "formula": "SiC", "space_group": "P6_3mc", "defect": "Be on a site of Si next to P on a site of C", "symbol": "Be_Si–P_C", "level": "(+1/0)", "lies_on": "the hexagonal site of Si and the quasi-cubic site of C", "series": ["Capture at the levels of Be_Si–P_C in 4H-SiC", "Capture at the (+1/0) level of Be_Si in 4H-SiC, alone and with a neighbouring defect", "Capture at the (+1/0) level of P_C in 4H-SiC, alone and with a neighbouring defect"], "method": "Every value is calculated by DFT, and not measured, in our plane-wave PAW DFT code. Each is under its method's name: the screened hybrid HSE06; DD-r²SCAN, which is r²SCAN with a share of 1/ε∞ = 0.151 of unscreened exact exchange; the middle-range hybrid HISS; or plain r²SCAN, whose gap is too narrow. The cell has 160 sites, on r²SCAN's lattice, with a shifted 2×2×2 k-mesh and smooth cutoffs centred on 390 eV (HSE06, DD-r²SCAN, HISS and r²SCAN). Each charge's start came from a search of many sites, shapes and spins in r²SCAN and HSE06, on an earlier build. HSE06 relaxed those starts. To find two states that a downhill path joins, one charge's structure is then given the other charge and relaxed. Each method relaxed both states at those spins, and followed each along the line through the minima, with closed shells kept unpolarised. Lower electronic states were searched for at both minima's structures, and not at the other points. The points take a looser SCF tolerance than the default, which moved a test's energy by under 0.2 meV. Where the carrier leaves its orbital on the defect, the difference of the two curves is extended as a straight line. Levels have Kumagai and Oba's correction (Phys. Rev. B 89, 195205), and count from that method's own band edges. The ions beyond the cell are added, as a second vibration that a point charge displaces, to the relaxation energies, Huang–Rhys factors, light, barriers and cross-sections. Cross-sections follow Alkauskas, Yan and Van de Walle (Phys. Rev. B 90, 075202), on each method's anharmonic curves. All take HSE06's electron–phonon coupling with the bands within 26 meV of the edge, uncorrected for the cell's charge, and a point charge's Sommerfeld factor at HSE06's harmonic mean mass. That analysis is by our own code. There is no spin–orbit coupling, dispersion term, vibrational entropy or narrowing of the gap by vibrations.", "lab_check": {"result": "This kind missed most of the marks that were set before it was compared with measurements. Only its levels passed. The figures are HSE06's, mostly for Si, Ge and GaN, and no gate oxide or silicon nitride was checked.", "levels": "Passed in HSE06 and DD-r²SCAN, and missed in the other two. 55 of 57 were found, and missed by 0.13 eV on average (10% of the gap), and by up to 0.67. DD-r²SCAN's missed by 0.13, HISS's by 0.18 and r²SCAN's by 0.28. Differences within a host missed by 0.14 eV, which is 90% of their mean size, though those over 0.2 eV had the right sign in 93% of pairs. The only three in oxides (Ga₂O₃ and ZnO) were all about 0.4 eV too shallow (34 to 71% of their depth). HSE06's gaps of GaN and AlN are 8% too narrow, and the other hybrids' 5 to 16% too wide. Oxides' gaps may be further off.", "relaxation_energies": "Missed. 20 were too large by 0.17 eV on average (53% of the measured mean), as an offset and not a factor, and the other hybrids' were larger still. In GaN about 0.07 eV of that comes from how the measured ones are defined. Changes within a host were good to 28%, and those over 0.1 eV had the right sign in 96% of pairs. Ten phonon energies were 37% too low, largely as they leave out the ions beyond the cell.", "light": "Missed. All 16 energies were too low, by 0.45 eV on average (17%; DD-r²SCAN's missed by 12% and HISS's by 11%) and by up to 1.3 in ZnO, though changes over 0.2 eV within a host all had the right sign. Ten widths in GaN were within 11% on average, but their order was unreliable.", "cross_sections": "Missed badly. 30 of 44 got a value. The 16 that release under three times their relaxation energy were off by a median factor of 10, and by up to 10⁵. The other 14 were off by a median factor of about 6,000, and by up to 10¹⁰ or more, nearly all too low, as were all 7 at attractive centres.", "barriers": "Missed. The cross-sections' own had a value for only 11, which missed by 0.02 eV on average, or as much as their size. Of the 16 classical barriers on the curves, 8 were under 0.1 eV, and the rest were 0.12 to 2.3 eV. So a high barrier or a small cross-section here doesn't show that the real capture is slow."}, "known_error": "A random sample, of 69 levels of 25 defects, was repeated in HSE06 in a cell about twice as large, at one k-point. In gaps over 2 eV the levels moved by 0.3% of the gap on average, the relaxation energies by 1.5% of their mean and the barriers by 5% of theirs. In narrower gaps those were 1.3%, 7% and 27%, the last mostly in a few cases. Cross-sections typically moved under twofold, but at worst by over 10⁵ (in Ge). By the later, fuller set of those repeats, about one in nine distances between the minima, and one in seven Huang–Rhys factors, moved by 10% or more. Searching 26 crossings in all coordinates changed their barriers by about 20% of their mean, and lowered 5 by over 0.1 eV. In a small cell, VASP's HSE06 repeated 172 sums of the two relaxation energies to 0.3% of their mean in the wider gaps, and to 0.5% in the narrower. In one more it ended in another electronic state, and was 55% higher. A barrier that rests on an extended curve is rough. Searching 61 defects again, with three times the random moves, found a lower state at 7 of their 183 stable charges (4%).", "definitions": "Q is the mass-weighted distance along the straight line from the higher charge's minimum (x = 0) to the lower's (x = 1). A charge's relaxation energy is its energy at the other's structure above its own minimum. Its phonon energy is from the cell's curvature along Q about that minimum, and its Huang–Rhys factor counts the phonons in its relaxation. A barrier on the curves is the least classical energy at which the two states meet, with the carrier at its band's edge. Tunnelling or a crossing off the line can make a real activation energy far lower, and a repulsive centre's field adds to it. Marcus's is (released − λ)²/4λ, for the mean relaxation energy λ, where the two are within twofold. A capture is inverted if it releases more than the final charge's relaxation energy. Light's energies are vertical ones, between the level and that band's edge. They're given where they lie in the gap and both charges keep the carrier on the defect, and don't show that it glows. A width is at half height, for a Gaussian. It takes one vibration along the line for all those in the cell, and so is narrower than they would give wherever soft and stiff ones both take part. A cross-section is for direct capture by many phonons alone, into one final structure, and is the coefficient over √(3kT/m), with the density-of-states mass. It leaves out capture through excited or hydrogen-like states, other vibrations, Auger capture and light, so a real one can be far larger. The carrier is taken to be in its band, though many oxides trap holes by themselves. A host's atom between the sites, with an empty site beside it, has sometimes just swung aside by about 1 Å, with its bonds whole. A small v is a vacancy.", "notes_with_values_in_HSE06_unless_they_name_another_method": ["Some of these results are doubtful; see the notes after them."], "band_gap_eV": {"HSE06": 3.14, "DD-r²SCAN": 3.5, "HISS": 3.68, "r²SCAN": 2.61}, "level_above_valence_band_eV": {"HSE06": 0.13, "DD-r²SCAN": 0.21, "HISS": 0.29, "r²SCAN": -0.04}, "distance_between_the_minima_u½Å": {"HSE06": 0.76, "DD-r²SCAN": 0.7, "HISS": 1.06, "r²SCAN": 0.45}, "longest_move_of_an_atom_Å": {"HSE06": 0.1, "DD-r²SCAN": 0.09, "HISS": 0.12, "r²SCAN": 0.06}, "part_of_each_relaxation_energy_from_ions_beyond_the_cell_eV": 0.09, "states": [{"charge": 1, "net_spin_μB": 0, "structure_in_HSE06": "One Be lies 0.54 Å from a 4-fold site of Si, with 3 C at 1.78 to 1.80 Å and 1 P at 2.15 Å. One P lies on a 4-fold site of C, with 1 Be at 2.15 Å, 3 Si at 2.19 to 2.20 Å and 2 C at 2.82 Å. Those two atoms are 2.15 Å apart.", "relaxation_energy_eV": {"HSE06": 0.23, "DD-r²SCAN": 0.22, "HISS": 0.36, "r²SCAN": 0.14}, "phonon_energy_meV": {"HSE06": 47, "DD-r²SCAN": 48, "HISS": 52, "r²SCAN": 46}, "Huang_Rhys_factor": {"HSE06": 3.9, "DD-r²SCAN": 3.5, "HISS": 6.1, "r²SCAN": 1.8}}, {"charge": 0, "net_spin_μB": 1, "structure_in_HSE06": "One Be lies 0.44 Å from a 4-fold site of Si, with 3 C at 1.81 to 1.82 Å and 1 P at 2.13 Å. One P lies on a 4-fold site of C, with 1 Be at 2.13 Å and 3 Si at 2.17 Å. Those two atoms are 2.13 Å apart.", "relaxation_energy_eV": {"HSE06": 0.3, "DD-r²SCAN": 0.27, "HISS": 0.47, "r²SCAN": 0.17}, "phonon_energy_meV": {"HSE06": 55, "DD-r²SCAN": 57, "HISS": 57, "r²SCAN": 57}, "Huang_Rhys_factor": {"HSE06": 4.5, "DD-r²SCAN": 4.0, "HISS": 7.4, "r²SCAN": 2.1}}], "electron_capture": {"reaction": "Be_Si–P_C(+1) + e⁻ → Be_Si–P_C(0)", "centre": "attractive", "energy_released_eV": {"HSE06": 3.01, "DD-r²SCAN": 3.29, "HISS": 3.39, "r²SCAN": 2.65}, "barrier_on_the_curves_eV": {"HSE06": "over 2.5", "DD-r²SCAN": "over 2.5", "HISS": "over 2.5", "r²SCAN": "over 2.5"}, "Marcus's_barrier_eV": {"HSE06": "over 2.5", "DD-r²SCAN": "over 2.5", "HISS": "over 2.5", "r²SCAN": "over 2.5"}, "emitted_light_eV": {"HSE06": 2.72, "DD-r²SCAN": 3.02, "HISS": 2.92, "r²SCAN": 2.48}, "its_width_at_0_K_eV": {"HSE06": 0.36, "DD-r²SCAN": 0.36, "HISS": 0.38, "r²SCAN": 0.3}, "doubts_on_the_cross_section": "In HSE06 the capture releases over three times its relaxation energy, where one vibration gives far too little, and other routes usually take over. An attractive centre often captures much faster through its hydrogen-like states.", "direct_multiphonon_cross_section_at_300_K_cm²": {"HSE06": "under 1e-24", "DD-r²SCAN": "under 1e-24", "HISS": "under 1e-24", "r²SCAN": "under 1e-24"}, "in_HSE06": {"coupling_eV_per_u½Å": 0.015, "coupling_taken_at": "Be_Si–P_C(0)", "Sommerfeld_factor_at_300_K": 9.5}}, "hole_capture": {"reaction": "Be_Si–P_C(0) + h⁺ → Be_Si–P_C(+1)", "centre": "neutral", "energy_released_eV": {"HSE06": 0.13, "DD-r²SCAN": 0.21, "HISS": 0.29, "r²SCAN": -0.04}, "barrier_on_the_curves_eV": {"HSE06": 0.01, "DD-r²SCAN": 0.0, "HISS": 0.01, "r²SCAN": 0.06}, "Marcus's_barrier_eV": {"HSE06": 0.02, "DD-r²SCAN": 0.0, "HISS": 0.01, "r²SCAN": 0.06}, "absorbed_light_that_frees_the_carrier_eV": {"HSE06": 0.43, "DD-r²SCAN": 0.48, "HISS": 0.76, "r²SCAN": 0.13}, "doubts_on_the_cross_section": "A value over 2.6e-14 cm² passes what s-wave scattering allows at 300 K, so it only shows that the capture is very fast.", "direct_multiphonon_cross_section_at_300_K_cm²": {"HSE06": 3.6e-14, "DD-r²SCAN": 4.8e-14, "HISS": 8.3e-14}, "its_range_among_the_hybrids_in_decades": 0.4, "in_HSE06": {"coupling_eV_per_u½Å": 0.13, "coupling_taken_at": "Be_Si–P_C(+1)", "Sommerfeld_factor_at_300_K": 1.0, "coefficient_at_300_K_cm³_per_s": 3.3e-07, "cross_section_cm²": {"150 K": 5.4e-14, "450 K": 2.6e-14}, "its_activation_energy_near_300_K_eV": -0.02}}, "agreement_between_methods": {"the_level_lies": {"in the gap's lower half": "HSE06, DD-r²SCAN and HISS", "outside the gap": "r²SCAN"}, "the_lower_barrier_on_the_curves_is": {"the hole's": "HSE06, DD-r²SCAN, HISS and r²SCAN"}, "the_electron's_capture_is": {"inverted": "HSE06, DD-r²SCAN, HISS and r²SCAN"}, "the_hole's_capture_is": {"not inverted": "HSE06, DD-r²SCAN, HISS and r²SCAN"}, "range_of_λ_among_the_hybrids_as_percent_of_its_mean": 55}, "atoms_in_HSE06": {"orbital_that_takes_the_carrier": "By Löwdin's projections at x = 0.5 and one k-point, which can make like atoms differ, it has 29% on P1 (mostly p), 10% on C2 (mostly p), 10% on C3 (mostly p) and 6% on C1 (mostly p), and 10% on the half of the atoms that is furthest from the defect.", "bonds_and_near_distances_that_change_most_Å_from_+1_to_0": ["Si4–C2 1.929 → 1.871", "Si5–C3 1.928 → 1.872", "Si3–P1 2.200 → 2.168", "C1–Be1 1.778 → 1.810", "Si2–P1 2.199 → 2.168", "Si1–P1 2.190 → 2.166"], "columns": "atom | place at x = 0, in Å from the defect's middle | move to x = 1, in Å | moments at x = 0 and 1, in μB | Bader charges likewise", "nearest_atoms": ["Be1 | 0.87 0.50 0.39 | -0.08 -0.05 -0.04 | 0.00 0.05 | 1.64 1.64", "P1 | -0.87 -0.50 -0.39 | -0.07 -0.04 -0.01 | 0.00 0.26 | -1.57 -1.79", "C1 | 0.44 0.26 2.10 | 0.01 0.00 0.02 | 0.00 0.07 | -2.74 -2.81", "C2 | 0.40 2.02 -0.46 | 0.04 0.04 0.01 | 0.00 0.10 | -2.66 -2.77", "C3 | 1.95 -0.67 -0.46 | 0.05 0.01 0.01 | 0.00 0.10 | -2.66 -2.77", "Si1 | -1.06 -0.61 -2.57 | -0.02 -0.01 0.01 | 0.00 0.01 | 2.80 2.81", "Si2 | -2.77 0.38 0.28 | -0.02 -0.01 -0.01 | 0.00 0.02 | 2.77 2.78", "Si3 | -1.05 -2.59 0.28 | -0.02 -0.01 -0.01 | 0.00 0.02 | 2.77 2.78", "Si4 | 1.98 2.91 0.20 | -0.01 0.00 -0.01 | 0.00 0.03 | 2.81 2.84", "Si5 | 3.51 0.25 0.20 | 0.00 -0.01 -0.01 | 0.00 0.03 | 2.81 2.84"]}, "curves_in_HSE06": {"columns": "x | Q in u½Å | the cell's energy in eV above its own minimum, of Be_Si–P_C(+1) | of Be_Si–P_C(0). Brackets mark a point that the curve leaves out, as one charge's electrons are changing their state there or before it, and a dash one that wasn't obtained.", "points": ["-4.17 | -3.17 | 2.588 | 4.918", "-3.03 | -2.31 | 1.393 | 3.123", "-1.98 | -1.51 | 0.599 | 1.763", "-0.97 | -0.74 | 0.144 | 0.791", "0.00 | 0.00 | 0.000 | 0.208", "0.25 | 0.19 | 0.009 | 0.118", "0.50 | 0.38 | 0.037 | 0.052", "0.75 | 0.57 | 0.083 | 0.013", "1.00 | 0.76 | 0.145 | 0.000", "1.82 | 1.38 | 0.456 | 0.141", "2.68 | 2.04 | (0.905) | 0.591", "3.63 | 2.76 | – | 1.293", "4.76 | 3.62 | – | 2.768"]}, "host_crystal": {"primitive_cell_Å": ["3.0779 0.0000 0.0000", "-1.5390 2.6655 0.0000", "0.0000 0.0000 10.0772"], "supercell_matrix": [[0, 4, 0], [2, -1, -1], [-5, -2, 0]], "nearest_image_Å": 12.3, "means_over_directions_in_r²SCAN": {"optical_permittivity": 6.64, "static_permittivity": 10.0, "mean_longitudinal_optical_phonon_meV": 121}, "masses_of_one_band_and_valley_in_HSE06": {"electron": {"density_of_states": 0.35, "harmonic_mean": 0.34}, "hole": {"density_of_states": 1.6, "harmonic_mean": 0.68}}}, "notes_on_the_results": {"notes_with_values_in_HSE06_unless_they_name_another_method": ["In the search for starts Be_Si–P_C(+1) had another spin within 0.1 eV, so its spin is undecided.", "In r²SCAN the level lies outside the gap, so one of the two charges would give up its carrier to a band."]}, "run_times": ["HSE06 relaxation and search for lower electronic states in our DFT code, 3 runs (160 atoms): 27 to 47 s each on one H100.", "HSE06 in our DFT code: both charges' relaxations, the points of both curves, and the searches for lower electronic states (160 atoms): 183 s on one H100.", "HSE06 relaxation of the perfect supercell, and band edges in the primitive cell, in our DFT code (160 atoms): 12 s on one H200.", "HSE06 electron–phonon couplings with the band edges in our DFT code (160 atoms): 92 s on one H100.", "DD-r²SCAN in our DFT code: both charges' relaxations, the points of both curves, and the searches for lower electronic states (160 atoms): 241 s on one H100.", "DD-r²SCAN relaxation of the perfect supercell, and band edges in the primitive cell, in our DFT code (160 atoms): 15 s on one H100.", "HISS in our DFT code: both charges' relaxations, the points of both curves, and the searches for lower electronic states (160 atoms): 346 s on one H100.", "HISS relaxation of the perfect supercell, and band edges in the primitive cell, in our DFT code (160 atoms): 33 s on one H200.", "r²SCAN in our DFT code: both charges' relaxations, the points of both curves, and the searches for lower electronic states (160 atoms): 1,011 s on 32 vCPUs (AMD EPYC 9755).", "r²SCAN relaxation of the perfect supercell, and band edges in the primitive cell, in our DFT code (160 atoms): 17 s on 32 vCPUs (AMD EPYC)."]}